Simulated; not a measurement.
{"formula": "Mg8In3Bi2", "space_group": "Cmmm", "property": "electric field gradients and quadrupole couplings", "method": {"name": "r²SCAN", "program": "dft", "known_error": "In our tests on 74 crystals, 83 quadrupole couplings of various elements lay typically 10% from the measured ones, and within 25% four times in five, though small ones can be far off."}, "notes": ["The gradients are for atoms at rest. Vzz is the tensor's principal value of largest size. A coupling is the size of eQVzz/h, for the isotope's tabulated quadrupole moment Q (Stone, IAEA, INDC(NDS)-0833, 2021, and for Bi arXiv:2503.19488). A site's number counts its element's sites in the structure's order. The gradients are calculated with harder PAW data than usual, which can change the gradients at elements other than Bi by about a tenth.", "Spin–orbit coupling is left out, which can move the gradients at and beside In and Bi. In our tests it moved some heavy elements' by next to nothing, and Bi's in Bi₂Se₃ by over half."], "values": {"sites": {"Mg1": {"Vzz_1e21_V_per_m2": -0.59, "asymmetry": 0.33, "isotope": "25Mg", "quadrupole_coupling_size_MHz": 2.86, "highest_NQR_line_MHz": 0.84}, "Mg2": {"Vzz_1e21_V_per_m2": -0.5, "asymmetry": 0.69, "isotope": "25Mg", "quadrupole_coupling_size_MHz": 2.39, "highest_NQR_line_MHz": 0.666}, "Mg3": {"Vzz_1e21_V_per_m2": 0.86, "asymmetry": 0.34, "isotope": "25Mg", "quadrupole_coupling_size_MHz": 4.14, "highest_NQR_line_MHz": 1.21}, "In1": {"Vzz_1e21_V_per_m2": -9.21, "asymmetry": 0.32, "isotope": "115In", "quadrupole_coupling_size_MHz": 172, "highest_NQR_line_MHz": 28.4}, "In2": {"Vzz_1e21_V_per_m2": -2.19, "asymmetry": 0.02, "isotope": "115In", "quadrupole_coupling_size_MHz": 40.9, "highest_NQR_line_MHz": 6.81}, "Bi": {"Vzz_1e21_V_per_m2": 14.1, "asymmetry": 0.72, "Vzz_axis": "along b", "isotope": "209Bi", "quadrupole_coupling_size_MHz": 144, "highest_NQR_line_MHz": 22.9}}}, "structure": {"cell": {"a": 9.674, "b": 15.15, "c": 4.679}, "sites": [["Mg", "4i", 0, 0.107, 0], ["Mg", "4i", 0, 0.3709, 0], ["Mg", "8q", 0.249, 0.3792, 0.5], ["In", "2c", 0.5, 0, 0.5], ["In", "4g", 0.253, 0, 0], ["Bi", "4j", 0, 0.2382, 0.5]], "relaxed_in": "r²SCAN", "starting_structure": "a calculated one from the Alexandria database"}, "ground_state": {"method": "r²SCAN", "program": "dft", "energy_above_hull_meV_per_atom": 79, "magnetic_order": "none"}, "notes_on_the_results": {"notes": ["By Löwdin's projections, Bi's p orbital along the axis of Vzz holds 1.53 electrons, and the two across it 1.62 each on average. These counts move charge from anions to cations, so they compare only between sites with like neighbours, and to about 0.03 electron. In our tests an imbalance of under 0.2 electron followed the gradient poorly.", "At Mg1, Mg2, Mg3, In1 and In2, a coarser mesh of k-points may change the gradient by up to a quarter, or by 0.04 × 10²¹ V/m² where it is small."]}, "run_times": {"this_property": ["r²SCAN single point with electric field gradients, 2 runs (13 atoms, 800 eV cutoff): 24 s (600 k-points) and 24 s (256 k-points) on 16 vCPUs.", "r²SCAN single point (13 atoms, 256 k-points): 17 s on 16 vCPUs (Intel Xeon).", "Together these used 17 vCPU-minutes."]}}